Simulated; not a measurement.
{"formula": "GeIrO4", "space_group": "Cmmm", "property": "magnetic moments under pressure", "method": {"name": "r²SCAN, from cells of slightly less and more volume with the shape and atoms relaxed, at 0 K", "program": "The DFT code (and the DFT code for the ground state's spin–orbit coupling)", "known_error": "In our tests of r²SCAN on three strongly magnetic metals, the net moment's fall with pressure was within 12% of the measured one in two of them, but three times too small in YFe₂, and in 29 crystals whose d ln m/d ln V was 1 or more, another meta-GGA found no magnetic order in half, and typically differed by a factor of two in the rest."}, "notes": ["The values leave out spin–orbit coupling.", "The remaining notes are on the crystal's structure and ground state.", "Without a U, r²SCAN can turn an insulating oxide or halide with moments into a metal.", "The magnetic orders were compared without spin–orbit coupling, which is strong on Ir, and can change which is lowest.", "r²SCAN can give a metal moments that are too large, or that the real one lacks, and can choose the wrong order."], "caution": "The crystal's structure or ground state is in some doubt; see the notes after the results.", "values": {"log_moment_slope_with_log_volume": null, "hydrostatic_bulk_modulus_GPa": 263}, "structure": {"cell": {"a": 6.296, "b": 6.34, "c": 3.033}, "sites": [["Ge", "2a", 0, 0, 0], ["Ir", "2c", 0.5, 0, 0.5], ["O", "4g", 0.2986, 0, 0], ["O", "4j", 0, 0.1868, 0.5]], "relaxed_in": "r²SCAN", "starting_structure": "a calculated one from the Open Quantum Materials Database"}, "ground_state": {"method": "r²SCAN", "program": "The DFT code, and the DFT code for spin–orbit coupling, in r²SCAN's locally collinear form", "energy_above_hull_meV_per_atom": 99, "magnetic_order": "antiferromagnetic", "kind_of_order_is_decided_in_this_method": false}, "notes_on_the_results": {"notes": ["With 2% less and more volume (steps of 0.02 in ln V), and the shape and atoms relaxed, in the same magnetic order, the pressure changes by +5.54 and −4.97 GPa, which is a bulk modulus of 263 GPa. Each 1% of volume changes a by 0.41%, b by 0.38% and c by 0.21%.", "The remaining notes are on the crystal's structure and ground state.", "The magnetic order is undecided, since the lowest states are too close to rank with confidence.", "The run with the coupling was started afresh, and also from larger moments. The starts ended within 0.1 meV per atom of each other, and the first is given.", "With spin–orbit coupling, Ir's spin density can point many ways within each atom, and r²SCAN has no unique form for that. The run with it takes the locally collinear form, which follows the spin's direction at each point. The gap and Ir's spin can depend strongly on that choice, and on the code. The projected form, which is the DFT code's default and takes only the spin along one axis, tends to give narrower gaps, and the multicollinear form wider ones. None is known to be the most accurate."]}, "run_times": {"this_property": ["r²SCAN relaxation in a fixed cell, 7 runs (12 atoms, 704 k-points, spin-polarised): from 22 s (1 step) to 43 s (4 steps) on 16 vCPUs (AMD EPYC), summing to 3.8 min."]}}